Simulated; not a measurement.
{"formula": "InPaV2O8", "space_group": "I-4", "property": "orbital make-up of the electronic states", "method": {"name": "r²SCAN, with Löwdin's projections of the states", "program": "our DFT code", "known_error": "In our tests on 61 crystals, our DFT code and VASP agreed within 0.05 eV on a centre and 1 point on a share nine times in ten, but another choice of orbitals often changes a share by 10 to 60% of itself, and typically moves a centre by 0.1 eV, or by 0.3 for an early metal's d and 0.7 for a metal's p."}, "notes": ["Our DFT code projects the states on free atoms' orbitals, made orthogonal by Löwdin's method, and our own script averages over energy, so counts and shares are approximate.", "A shell's centre is the mean energy of the middle 80% of its filled states, over all its element's atoms, and its marks are the means around their 10% and 90% points. Its count includes its share of the bonds, so a formally empty shell has one too.", "What a shell has below the lowest energy that is counted, as in the 2s bands of N, O and F, is left out, so its count can be short.", "Energies are from the valence-band top, and states are counted down to −12 eV, or −17 for In 5s. A shell may have gaps between its marks, so its centre is a mean and needn't be a level. Weight in a distant band can pull a mark far out, and the centre too.", "In reality the 5f states of Pa are much changed by spin–orbit coupling and by correlation, which are left out, so their figures are only a rough guide.", "The shares of the highest filled and the lowest empty state are means over any states that are degenerate with them. Those within 0.3 eV can differ, since a flatter band nearby can outweigh that state.", "The rest of the states lies in shells that aren't named, such as most elements' outer s, or in no orbital, as between the atoms. Most metals' empty p shells aren't projected on, so their neighbours' counts and shares take in part of that weight.", "The d shell of Pa is wide enough to take in part of the neighbours' states, so its weight in the filled states can be too high.", "These states are calculated without spin–orbit coupling, which would split In 5p.", "The remaining notes are on the crystal's structure and ground state.", "Few compounds of Pa have been made, so a missing competing phase is likelier than usual.", "r²SCAN can choose the wrong magnetic order, or give one to a crystal that really has none."], "caution": "The crystal's structure or ground state is in some doubt; see the notes after the results.", "structure": {"cell": {"a": 5.03, "c": 10.928}, "sites": [["In", "2a", 0, 0, 0], ["Pa", "2c", 0, 0.5, 0.25], ["V", "2b", 0, 0, 0.5], ["V", "2d", 0, 0.5, 0.75], ["O", "8g", 0.1713, 0.2387, 0.83], ["O", "8g", 0.1746, 0.7408, 0.4185]], "relaxed_in": "r²SCAN", "starting_structure": "a calculated one from the Alexandria database"}, "values": {"filled_shells": {"In 5s": {"electrons_per_atom": 0.5, "centre_eV": -7.35, "lower_mark_eV": -8.1, "upper_mark_eV": -3.4}, "In 5p": {"electrons_per_atom": 0.7, "centre_eV": -6.08, "lower_mark_eV": -7.1, "upper_mark_eV": -3.9}, "Pa 6d": {"electrons_per_atom": 1.5, "centre_eV": -6.12, "lower_mark_eV": -7.4, "upper_mark_eV": -3.8}, "Pa 5f": {"electrons_per_atom": 1.4, "centre_eV": -4.5, "lower_mark_eV": -6.3, "upper_mark_eV": -1.5}, "V 3d": {"electrons_per_atom": 3.0, "centre_eV": -4.45, "lower_mark_eV": -6.8, "upper_mark_eV": -0.3}, "O 2p": {"electrons_per_atom": 4.8, "centre_eV": -4.83, "lower_mark_eV": -6.8, "upper_mark_eV": -3.1}}, "shares_within_0.3_eV_of_the_valence_band_top_percent": {"V 3d": 67, "O 2p": 21, "Pa 5f": 8, "Pa 6d": 1, "In 5p": 1, "the rest": 2}, "shares_within_0.3_eV_of_the_conduction_band_bottom_percent": {"V 3d": 59, "Pa 5f": 22, "O 2p": 14, "Pa 6d": 2, "In 5s": 1, "In 5p": 1, "the rest": 1}, "shares_of_the_highest_filled_state_percent": {"V 3d": 61, "O 2p": 30, "Pa 5f": 6, "the rest": 2}, "shares_of_the_lowest_empty_state_percent": {"V 3d": 54, "Pa 5f": 31, "O 2p": 12, "In 5s": 1, "the rest": 2}, "other_spins_edge_below_the_valence_band_top_eV": 2.56, "other_spins_edge_above_the_conduction_band_bottom_eV": 0.46, "top_and_bottom_have_opposite_spins": false}, "ground_state": {"method": "r²SCAN", "program": "our DFT code", "energy_above_hull_meV_per_atom": 66, "magnetic_order": "ferromagnetic"}, "notes_on_the_results": {"notes": ["The remaining notes are on the crystal's structure and ground state.", "Without a U, the gap in r²SCAN of a compound with moments on an open d shell can be several times too narrow."]}, "run_times": {"this_property": ["Our DFT code, r²SCAN single point with density of states (12 atoms, 7×7×7 k-mesh, 12×12×12 k-mesh for the density of states, spin-polarised): 29 s on 16 vCPUs (AMD EPYC)."]}}